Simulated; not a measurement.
{"title": "On fluorinated α-Al₂O₃(0001), with 15.3 F per nm², one Al atom takes 1 N₂H₄", "sort": "ligand addition", "process": "A model of a step in thermal atomic layer etching. Materials and reagents are varied systematically, so this pair needn't be a known or workable etch.", "surface": "fluorinated α-Al₂O₃(0001), with 15.3 F per nm². The reacting atom is one of the top Al atoms, chosen for its bonds to F. It starts with 3 O and 3 F as neighbours, of which no F is terminal.", "notation": "Each energy is that of its equation's right side less the left, so it's negative where energy is released. What isn't in square brackets is a gas.", "series": [{"series": "On fluorides and fluorinated surfaces, a metal atom takes 1 N₂H₄", "what_changes": "the surface", "here": "fluorinated α-Al₂O₃(0001), with 15.3 F per nm²"}, {"series": "On fluorinated α-Al₂O₃(0001), with 15.3 F per nm², one Al atom takes 1 of a neutral base", "what_changes": "the ligand", "here": "N₂H₄"}, {"series": "On fluorinated α-Al₂O₃(0001), with 15.3 F per nm², one Al atom takes one N₂H₄ after another", "what_changes": "their number", "here": 1}], "method": {"slab": "The slab was cut from the bulk crystal, with 4 Al–O₃–Al layers, of which the lowest is held. Each outer Al and its three O were replaced by three F. Its back has the same ending, which is held too. For this record DFT relaxed all but the 28 held atoms of the slab's 126 (Al₄₂O₄₂F₄₂), in a periodic cell of 12.58 by 12.58 Å at 120° (1.37 nm²) that is 25 Å high.", "dft": "Plane-wave PAW DFT in our DFT code, with a cutoff of 570 eV (around which the plane waves fade out), the Γ point alone, Gaussian smearing of 0.02 eV and a dipole correction. Each gas is one molecule in a box, at the same cutoff. Structures were converged on r²SCAN+rVV10's own forces, to 0.03 eV/Å unless a doubt says otherwise, by our optimiser, in which a learned potential only chooses the next point. Each energy is then a single point with a search for lower electronic states, magnetic ones included. The values in HSE06-D3(BJ), rev-vdW-DF2, RPBE and ωB97M-V are such single points on r²SCAN+rVV10's structures, and not those methods' own minima or saddles. RPBE has no dispersion term, so can put a state that dispersion binds, as it does a large adsorbed molecule, far too high.", "search": "Each changed surface was searched with the potential PET-MAD-S 1.6, learned from r²SCAN without spin, with D3(BJ) added, in 480 relaxations from random starts, short hot dynamics, ligands placed anew and hops of anions. Only forms in which every ligand is whole and bonded to the reacting atom, and no other metal atom has moved by over 1.6 Å, were counted. Those counts include a deeper search, from new starts and with more moves of anions, for the surface without its Al atom and 3 F. The vacancy was also searched without the limit on moves, which gained 0.1 eV at most. Molecules' shapes and spins were searched with the learned potential OrbMol-v2. DFT relaxed the lowest one or few of each, and its own lowest is given. A lower form may exist."}, "known_errors": ["This sort of step hasn't been checked against measurements on surfaces.", "A search with twice the effort and another seed led DFT to a form of one of the changed surfaces over 0.1 eV lower in 11 of 46 repeated cases (by up to 1.33 eV). Those repeats were made without any deeper search. On halides, slabs with 1.5 to 2.1 times the atoms changed 12 cases' energies by 0.076 eV on average (2.1% of their mean size), and by at most 0.22. VASP, on the same structures and where it found the same total moments, changed 26 cases' energies by 0.035 eV on average (1.3% of their mean size), and by at most 0.18. A finer k-mesh changed 24 cases' energies by 0.007 eV on average (0.2% of their mean size), and by at most 0.08.", "With two or more ligands on the atom, one search alone can miss a far lower form. ", "Molecules and crystals passed our check of the changes between like cases, against measured or tabulated enthalpies, which include the vibrations that these energies lack. r²SCAN+rVV10's mean errors, with their shares of the enthalpies' mean size, were 0.17 eV (5%) for 19 sublimations of halides, 0.10 eV (9%) for 13 gaseous dimers and adducts, 0.31 eV (33%) for 9 gas reactions that each exchange two to four F for Cl (half of it from InF₃ alone) and 0.33 eV (35%) for 4 reactions that form gaseous acetylacetonates. In the first two groups its values mostly lie above the enthalpies. On r²SCAN+rVV10's structures the four shares were 4, 8, 50 and 52% in HSE06-D3(BJ); 11, 10, 39 and 46% in rev-vdW-DF2; 43, 42, 41 and 53% in RPBE; 4, 5, 35 and 24% in ωB97M-V.", "Energies are electronic ones, extrapolated to no smearing, with no zero-point, thermal or entropy terms and no spin–orbit coupling. They hold for this slab and coverage, and the slab's size wasn't varied for this case.", "These are differences between minima. No barrier was calculated, nor any decomposition of the ligands, and each gas is the one written molecule, though some would condense or form larger ones."], "doubts": ["Its metal atoms are sixfold, under a closed layer of bridging F, so it's probably far less reactive than a rough fluorinated surface."], "values": [{"quantity": "energy for the atom to leave as its plain halide", "definition": "[the starting surface] → [the surface without its Al atom and 3 F] + AlF₃", "eV": {"r²SCAN+rVV10": 4.86, "HSE06-D3(BJ)": 4.6, "rev-vdW-DF2": 4.01, "RPBE": 2.45, "ωB97M-V": 4.67}, "agreement": "The 4 methods with dispersion agree on the sign, and span 0.85 eV, or 17% of r²SCAN+rVV10's value. RPBE, without dispersion, has the same sign as r²SCAN+rVV10."}, {"quantity": "energy of the whole removal from this site", "definition": "[the starting surface] + N₂H₄ → [the surface without its Al atom and 3 F] + AlF₃(N₂H₄)", "eV": {"r²SCAN+rVV10": 2.93, "HSE06-D3(BJ)": 2.8, "rev-vdW-DF2": 2.29, "RPBE": 0.99, "ωB97M-V": 2.86}, "agreement": "The 4 methods with dispersion agree on the sign, and span 0.64 eV, or 22% of r²SCAN+rVV10's value. RPBE, without dispersion, has the same sign as r²SCAN+rVV10."}], "notes": ["In 144 relaxations, from the site as it was prepared, the potential found no minimum for the Al atom with 1 N₂H₄ on it, or for a state on the way to it. Most often a ligand was no longer bonded to the reacting atom. So the values that need it aren't given."], "states": {"about": "All of these are r²SCAN+rVV10's, unless a key names another method. An atom's number is its place in the cell, and a bonded neighbour is any atom within about 1.3 times the sum of the covalent radii. A slab's gap and edges are those of the whole thin slab at its k-points, surface states and underside included, so they aren't the material's own. Where a molecule has no bound empty level, its LUMO is a state of its box. The dipole is the whole cell's, and is positive where its positive end is on top. Numbers differ from state to state. Positions are those of the reacting atom, its ligands and their bonded neighbours, or of the atoms around a vacancy, with the vacuum along +z.", "each": [{"state": "the starting surface", "formula": "Al₄₂O₄₂F₄₂", "bonded_neighbours_Å": {"Al104": "F113 1.76, F116 1.76, F120 1.76, O79 1.92, O74 1.92, O73 1.92"}, "bonds_that_tie_it_to_the_surface_Å": {"Al104": [1.76, 1.76, 1.76, 1.92, 1.92, 1.92]}, "bader_charges_e": {"Al104": 2.62}, "gap_eV": {"r²SCAN+rVV10": 7.71, "HSE06-D3(BJ)": 8.7}, "band_edges_from_the_vacuum_eV": {"r²SCAN+rVV10": {"highest_filled": -9.32, "lowest_empty": -1.61}, "HSE06-D3(BJ)": {"highest_filled": -10.19, "lowest_empty": -1.5}}, "dipole_e_Å": -0.04, "positions_Å": "O73 1.11 0.96 10.24; O74 0.28 -1.44 10.24; O79 -1.39 0.48 10.24; Al104 0.00 0.00 11.48; F113 1.52 -0.31 12.31; F116 -1.03 -1.15 12.31; F120 -0.49 1.47 12.31"}, {"state": "N₂H₄", "formula": "N₂H₄", "other_starts_relaxed_by_dft_lie_higher_by_eV": [0.12], "bader_charges_e": {"N1": -0.69}}, {"state": "the surface without its Al atom and 3 F", "formula": "Al₄₁O₄₂F₃₉", "bonded_neighbours_Å": {"O74": "Al96 1.75, Al70 1.79, Al62 1.88", "O79": "Al92 1.75, Al69 1.79, Al62 1.88", "O73": "Al95 1.75, Al67 1.79, Al62 1.88", "Al96": "O74 1.75, O78 1.82, O83 1.86, F112 1.85, F118 1.86", "Al92": "O79 1.75, O76 1.82, O82 1.86, F106 1.85, F116 1.86", "Al95": "O73 1.75, O81 1.82, O88 1.86, F115 1.85, F111 1.86", "F116": "Al103 1.78, Al92 1.86", "F111": "Al99 1.78, Al95 1.86"}, "gap_eV": {"r²SCAN+rVV10": 6.72, "HSE06-D3(BJ)": 7.78}, "dipole_e_Å": 0.28, "positions_Å": "O73 7.45 11.89 10.23; O74 6.58 9.39 10.23; O79 4.84 11.39 10.23; Al92 4.46 12.93 10.98; Al95 8.96 11.46 10.98; Al96 5.44 8.29 10.98; F111 8.82 12.80 12.26; F116 3.37 12.13 12.26"}, {"state": "AlF₃(N₂H₄)", "formula": "AlN₂H₄F₃", "bonded_neighbours_Å": {"Al1": "F3 1.65, F2 1.66, F4 1.66, N5 1.97"}, "bader_charges_e": {"Al1": 2.6, "F2": -0.88, "F3": -0.88, "F4": -0.88, "N5": -0.9}, "homo_lumo_gap_eV": {"r²SCAN+rVV10": 6.58, "HSE06-D3(BJ)": 7.17}, "positions_Å": "Al1 7.82 8.70 9.10; F2 6.55 9.11 8.12; F3 7.47 8.17 10.62; F4 9.18 9.63 8.91; N5 8.43 7.10 8.13; N6 8.78 7.45 6.74; H7 7.74 6.36 8.06; H8 9.26 6.66 8.52; H9 7.94 7.91 6.38; H10 9.45 8.21 6.84"}, {"state": "AlF₃", "formula": "AlF₃", "bonded_neighbours_Å": {"Al1": "F4 1.63, F3 1.63, F2 1.63"}, "bader_charges_e": {"Al1": 2.6, "F4": -0.87}}]}, "run_times": ["r²SCAN+rVV10 relaxation in our DFT code, with the learned potential PET-MAD choosing the steps, 3 runs (122 to 126 atoms): 31 to 53 s each on 16 vCPUs (AMD EPYC).", "r²SCAN+rVV10 single point in our DFT code, with a search for lower electronic states, 3 runs (122 to 126 atoms): 44 to 105 s each on 16 vCPUs (AMD EPYC, Intel Xeon).", "search for low forms with the learned potential PET-MAD and D3(BJ), 5 runs (122 to 126 atoms): 612 to 4,270 s each on 16 vCPUs (AMD EPYC, Intel Xeon).", "search for low forms with the learned potential PET-MAD and D3(BJ) (126 atoms): 1,660 s on 32 vCPUs (Intel Xeon).", "rev-vdW-DF2 single point in our DFT code, with a search for lower electronic states, 3 runs (122 to 126 atoms): 33 to 85 s each on 16 vCPUs (AMD EPYC, Intel Xeon).", "RPBE single point in our DFT code, with a search for lower electronic states, 3 runs (122 to 126 atoms): 27 to 36 s each on 16 vCPUs (AMD EPYC).", "HSE06-D3(BJ) single point in our DFT code, with a search for lower electronic states, 3 runs (122 to 126 atoms): 11 to 13 s each on one H200.", "ωB97M-V single point in our DFT code, with a search for lower electronic states, 3 runs (122 to 126 atoms): 25 to 26 s each on one H200.", "search for a molecule's low forms with the learned potential OrbMol-v2, 3 runs (4 to 10 atoms): 16 to 21 s each on 8 vCPUs (AMD EPYC, Intel Xeon).", "r²SCAN+rVV10 relaxation of a molecule in our DFT code, with the learned potential OrbMol-v2 choosing the steps, 4 runs (4 to 10 atoms): 13 to 35 s each on 16 vCPUs (AMD EPYC).", "r²SCAN+rVV10 single point of a molecule in our DFT code, with a search for lower electronic states, 4 runs (4 to 10 atoms): 27 to 90 s each on 8 vCPUs (AMD EPYC, Intel Xeon).", "rev-vdW-DF2 single point of a molecule in our DFT code, with a search for lower electronic states, 3 runs (4 to 10 atoms): 18 to 45 s each on 8 vCPUs (AMD EPYC).", "RPBE single point of a molecule in our DFT code, with a search for lower electronic states, 3 runs (4 to 10 atoms): 10 to 32 s each on 8 vCPUs (AMD EPYC, Intel Xeon).", "HSE06-D3(BJ) single point of a molecule in our DFT code, with a search for lower electronic states, 2 runs (4 to 6 atoms): 20 to 21 s each on 8 vCPUs (AMD EPYC).", "ωB97M-V single point of a molecule in our DFT code, with a search for lower electronic states, 2 runs (4 to 6 atoms): 63 to 74 s each on 8 vCPUs (AMD EPYC).", "HSE06-D3(BJ) single point of a molecule in our DFT code, with a search for lower electronic states (10 atoms): 10 s on one H100.", "ωB97M-V single point of a molecule in our DFT code, with a search for lower electronic states (10 atoms): 17 s on one H100."]}